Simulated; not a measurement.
{"title": "Selective deposition: RuO₄ [ruthenium tetroxide] on a layer of the inhibitor OctPO₃H₂ [octylphosphonic acid] on bare TiN(100)", "layer": {"each_molecule_binds_by": "OctPO₃H₂ → PC₈H₁₈O₃* + ½ H₂", "molecules_in_the_full_cell": 9, "molecules_per_nm2": 5.0, "note": "The layer is taken as given here, whether or not it would form and last at a process's temperature."}, "notation": "A star marks what is bound to the surface, and an inhibitor's group is written as its formula in square brackets.", "series": [{"series": "Selective deposition: RuO₄ [ruthenium tetroxide] on a layer of OctPO₃H₂ [octylphosphonic acid] on each surface", "what_changes": "the surface"}, {"series": "Selective deposition: each precursor on a layer of OctPO₃H₂ [octylphosphonic acid] on bare TiN(100)", "what_changes": "the precursor"}, {"series": "Selective deposition: RuO₄ [ruthenium tetroxide] on a layer of each inhibitor on bare TiN(100)", "what_changes": "the inhibitor"}], "method": {"slab": "The slab was cut from the bulk crystal, with 4 atomic layers. The lowest 2 are held at the bulk's places. Its pattern was then repeated in a wider cell. Learned potentials proposed the layer's packing. For this record DFT relaxed all but the 80 held atoms of the slab's 430 (Ti₈₀P₉C₇₂H₁₆₂N₈₀O₂₇), in a periodic cell of 13.36 by 13.36 Å at 90° (1.78 nm²) that is 32.5 Å high. Those atoms and that height are the full layer's.", "dft": "Plane-wave PAW DFT, with a cutoff of 540 eV (around which the plane waves fade out), a 2×2 mesh of k-points shifted from Γ by 0.5 and 0.5 of a step, Gaussian smearing of 0.2 eV and a dipole correction. Each gas is one molecule in a box, at the same cutoff. Structures were converged on r²SCAN+rVV10's own forces, to 0.05 eV/Å, or at worst 0.1, unless a doubt says otherwise, by our optimiser, in which a learned potential only chooses the next point. Each energy is then a single point with a search for lower electronic states, magnetic ones included. The values in optB88-vdW and rev-vdW-DF2 are such single points on r²SCAN+rVV10's structures, and not those methods' own minima or saddles.", "search": "The structures were proposed by the potential PET-MAD (PET-MAD-S 1.6, learned from r²SCAN without spin), with D3(BJ) added. For binding, the whole precursor was dropped on the layer from up to 28 starts, and the lowest were briefly annealed with the layer. A reaction's own start counts as bound too, unless the potential's way in to it has a hump that would hinder it. A lower start behind such a hump is noted, or listed as a reaction if it binds by over 1.8 eV. Each search's energies count from the lowest, in DFT, of a few forms of the layer alone, among them any lower one that it had itself made. These reactions were searched, unless a note says otherwise: the sort that is fastest on the clean face and up to two others, at the roomiest places that the layer leaves, and the likeliest of a few sorts of attack on the inhibitor. For each, the precursor was lowered into the layer from up to 28 starts, held with its bonds half made, and annealed. The lowest structures were climbed to saddles, or scanned along those bonds. Where the top was low, the precursor was also drawn back out by stages, to look for a higher point on its way in. DFT then converged the best path's top and its products, but didn't follow the path between them. A saddle has a negative curvature in DFT along the reacting bonds, and may have soft unstable motions besides. Where none was reached, the top is a structure that springs held, without the springs' energy, which can lie above or below the true saddle. Where the way in has a top too, the values are for the one whose free energy at 500 K is estimated to be higher, and each rate takes whichever is higher by its own method and temperature. A second learned potential also annealed some of the best structures, and its structure is used where DFT found that clearly lower. A lower pose or path, or another reaction altogether, may exist.", "warnings": "The optimiser's points go through the program's interface for dynamics, which can warn of a trajectory's energy whenever the search jumps to an unrelated structure. A real change of electronic state at a given structure shows against its single point, and is then listed as a doubt.", "states": "All of these are r²SCAN+rVV10's, unless a key names another method. An atom's number is its place in the cell, and a bonded neighbour is any atom within about 1.3 times the sum of the covalent radii, which at a saddle can be a mere contact. Energies count from the surface before the step, with any arriving gas far away. Atoms' moments are Hirshfeld's. The dipole is the whole cell's, and is positive where its positive end is on top. The room above a site is the mean distance to the inhibitors' nearest heavy atom from points 1.5, 3 and 4.5 Å above it, each counted up to 6 Å. Positions are those of the precursor and the atoms that hold it, with the vacuum along +z.", "rates": "Rates are by transition-state theory, from each named method's energies on r²SCAN+rVV10's structures, with a value for each temperature. The spread is the range of the methods' logarithms. rev-vdW-DF2 and optB88-vdW are close kin, so their agreement shows little. Gases are ideal, with their translation, rigid rotation, symmetry number and spin. Vibrations from the clean face are r²SCAN+rVV10's harmonic ones for the same sort of state without the inhibitor, so they leave out any entropy that crowding takes. Estimated vibrations come from a rule of ours, which turns a gas's rigid motions into soft vibrations and is fitted to calculated ones, so their prefactors are only typical ones. On 919 calculated states, most of them outside that fit, it misses the free energy's thermal part by 12% on average (about 13-fold in a rate at 280 °C), and by far more with bulky ligands, so it's shifted to match a like calculated state where there is one. Every site is taken to cover 0.2 nm², to match the calculated one, to ignore its neighbours and to trap each molecule that strikes it while it's empty. Desorption follows from that by detailed balance. “At once” marks a constant over kT/h, about 10¹³ s⁻¹, where this theory fails and no spread is given. A reaction's rate is how fast an unreacted site is converted for good, if that were its only reaction. A product can fall back until its by-product leaves, or until a further step uses it up, which is assumed to take a second. Only the time that a site spends unreacted is counted, so a rate can exceed that step's. The rate includes the wait for a molecule, so it can't exceed the collisions, and methods that all reach that limit may still differ on the barrier. Tunnelling, other conformers and a weakly bound molecule's free gliding are left out, so the spread isn't the whole error. These are single steps on an ideal face, and not rates of growth."}, "known_errors": ["This method's transition states missed our check against measurements: r²SCAN+rVV10 put 18 of 19, mostly of small molecules on silicon and metals, lower against the gas than experiments do, and was off by 0.38 eV on average (76% of their mean size, or 3.7 decades in a rate at 250 °C), and rev-vdW-DF2 by 0.30 eV (59%). A second check judged r²SCAN+rVV10's mean errors by pass marks that we fixed beforehand. Its measurements are mostly of small molecules, and its desorptions mostly of weakly bound ones, near 200 K. The 55 free-energy barriers to desorption from metals were 22% off, mostly too high, which passes, but is no better than guessing one value for all (rev-vdW-DF2 was 30% off, mostly too low, and misses). Without Au and Ag r²SCAN+rVV10's error is 32%, which would miss. The 31 on bare oxides and graphite were 18% off, which passes (rev-vdW-DF2 was 29% off, and misses). The 20 prefactors of desorption were 1.5 decades off, mostly too high, which only just passes, but is no better than guessing one value for all. The 16 free-energy barriers to a first reaction on metals were 26% off, mostly too low, which misses (rev-vdW-DF2 was 26% off, mostly too low, and misses). The 14 free-energy barriers to a layer's decomposition on metals were 51% off, mostly too high, which misses, and is no better than guessing one value for all (rev-vdW-DF2 was 50% off, and misses). The worst was four times too high, in a perfect layer that left its fragments no free site, and 3 more layers gave no value. The 10 chances that a precursor reacts at a collision were 4.2 decades off, too high in 8, which misses, and is no better than guessing one value for all (rev-vdW-DF2 was 4.0 decades off, too high in 8, and misses). About half of those references are our estimates from the dose that saturates a face, whereas the calculation is for its best site. The 12 chances that H₂ or CH₄ reacts at a collision with a metal were 1.6 decades off, too high in 12, which passes (rev-vdW-DF2 was 1.0 decades off, too high in 10, and passes). The 43 full layers' densities were 27% off, which misses. On metals the outcome was right for 42 of 43 molecules that react on heating, and 18 of 27 that leave whole, which misses. Another 5 of its slowest cases hadn't ended. No rate was checked for a precursor of Mo, Ru or Hf, on a native oxide, or for any precursor on a layer.", "The layer is one packing in a small periodic cell, on an ideal slab, and a missing molecule repeats in every cell. A real layer has a range of gaps, and boundaries and dirt, and can spread aside to make room. A co-reactant can also change it, as by hydrolysing a silane's remaining ligands. So these numbers don't say whether a real film grows. No barrier in a layer has been checked against a measurement.", "Forty cases on layers were searched again, from another seed and with twice the effort. In r²SCAN+rVV10, 76 bound states moved by 0.06 eV on average (5% of the binding), and three were lower by 0.2 to 0.9 eV. 126 reactions' tops moved by 0.15 eV (13% of their mean distance from the gas's level): 12 were lower by 0.2 to 1.3 eV, and 14 higher by 0.2 to 1.0. So the fastest rate at 250 °C moved over a hundredfold on 17 of 75 faces. Both searches share their potentials and their rules for sites, and can miss the same path.", "Outside the rates, energies are electronic ones, extrapolated to no smearing, with no zero-point, thermal or entropy terms and no spin–orbit coupling. They hold for this slab and coverage, and the slab's size wasn't varied for this case.", "These are calculated steps on ideal slabs, and no forecast of whether or where a film grows, even where the methods agree. A rule that we built on such steps called 22 of 50 published cases of selective deposition rightly (44%), where always saying “no selectivity” gets 25."], "on_the_full_layer": {"doubts": ["Some of these results are doubtful; see the notes after them."], "the_layer_alone": {"room_above_the_roomiest_site_Å": 2.4, "work_function_eV": 3.12, "dipole_e_Å": -0.63}, "binding": {"doubts": ["Some of these results are doubtful; see the notes after them."], "value": {"quantity": "adsorption energy of the whole precursor, which is negative where it binds", "eV": {"r²SCAN+rVV10": -5.19, "optB88-vdW": -4.28, "rev-vdW-DF2": -3.82}, "agreement": "The slab's 3 methods with dispersion agree on the sign, and span 1.37 eV, or 26% of r²SCAN+rVV10's value."}, "held_by": "bonding of its O to the face's Ti and hydrogen bonding of its O to an inhibitor's H", "shortest_distances_Å": {"its O to an inhibitor's H": 1.57, "its O to the face's Ti": 1.82}, "height_of_its_Ru_above_the_undisturbed_layer's_highest_heavy_atom_Å": -9.1, "bader_charge_of_the_bound_molecule_e": -1.78, "notes": ["optB88-vdW's values are less sure, since the program warned of the bound precursor and the layer alone (density in vacuum).", "rev-vdW-DF2's values are less sure, since the program warned of the bound precursor and the layer alone (density in vacuum)."], "notes_on_the_results": {"doubts": ["The program warned of the electronic state or energy of the bound precursor (density in vacuum)."]}}, "reactions": [{"sort": "scission of its Ru–O bond", "equation": "RuO₄ → RuO₃* + O*, where the product has changes beyond this equation (1 O–H bond formed with the surface's H)"}, {"sort": "an attack at the inhibitor's own O–H", "equation": "[C₈H₁₇O₃P]H* + RuO₄ → [C₈H₁₇O₃P]RuO₃(OH)*", "outcome": "DFT converged a saddle, which in the learned potential leads from the whole precursor to the products. On the way in between the inhibitors, the potential found no hump that lay above both its own top of the reaction and a level 1.1 eV under the gas.", "doubts": ["Some of these results are doubtful; see the notes after them."], "values": [{"quantity": "energy of the saddle, from the layer and the gas apart", "eV": {"r²SCAN+rVV10": -4.04, "optB88-vdW": -3.25, "rev-vdW-DF2": -2.75}, "agreement": "The slab's 3 methods with dispersion agree on the sign, and span 1.29 eV, or 32% of r²SCAN+rVV10's value."}, {"quantity": "barrier, from the bound precursor to the saddle", "eV": {"r²SCAN+rVV10": 1.15, "optB88-vdW": 1.02, "rev-vdW-DF2": 1.08}, "agreement": "The slab's 3 methods with dispersion span 0.13 eV, or 11% of r²SCAN+rVV10's value."}, {"quantity": "reaction energy with all the products on the surface, from the layer and the gas apart", "eV": {"r²SCAN+rVV10": -4.92, "optB88-vdW": -4.01, "rev-vdW-DF2": -3.51}, "agreement": "The slab's 3 methods with dispersion agree on the sign, and span 1.41 eV, or 29% of r²SCAN+rVV10's value."}], "notes": ["optB88-vdW's values are less sure, since the program warned of the reaction's top, the products on the surface and the layer alone (density in vacuum).", "rev-vdW-DF2's values are less sure, since the program warned of the reaction's top, the products on the surface and the layer alone (density in vacuum)."], "states": [{"state": "the reaction's top", "energy_eV": -4.04, "lengths_Å": {"H190–O432": 1.57, "Ru431–O172": 3.13, "O172–H190": 1.03}, "height_of_its_Ru_above_the_undisturbed_layer's_highest_heavy_atom_Å": -9.3, "bonded_neighbours_Å": {"O172": "H190 1.03, P169 1.55", "H190": "O172 1.03", "Ru431": "O434 1.71, O432 1.78, O433 1.90, O435 1.92", "O432": "Ru431 1.78"}, "bader_charges_e": {"O172": -1.48, "H190": 0.66, "Ru431": 1.84, "O432": -0.87}, "moments_muB": {"cell": 0.6, "O172": 0.0, "H190": 0.01, "Ru431": 0.4, "O432": 0.18}, "work_function_eV": 3.65, "dipole_e_Å": -1.17}, {"state": "the products on the surface", "energy_eV": -4.92, "lengths_Å": {"H190–O432": 0.97, "Ru431–O172": 2.19, "O172–H190": 2.83}, "height_of_its_Ru_above_the_undisturbed_layer's_highest_heavy_atom_Å": -9.4, "bonded_neighbours_Å": {"O172": "P169 1.54, Ru431 2.19", "H190": "O432 0.97", "Ru431": "O434 1.71, O433 1.82, O432 1.88, O435 2.01, O172 2.19", "O432": "H190 0.97, Ru431 1.88"}, "bader_charges_e": {"O172": -1.45, "H190": 0.55, "Ru431": 2.0, "O432": -0.97}, "moments_muB": {"cell": 1.02, "O172": 0.0, "H190": 0.0, "Ru431": 0.57, "O432": -0.01}, "work_function_eV": 3.53, "dipole_e_Å": -1.05}], "positions_Å": {"the reaction's top": "Ti136 6.66 6.69 12.59; Ti137 9.36 8.02 12.56; P169 11.88 6.20 15.31; O172 11.30 7.45 16.01; H190 10.35 7.58 16.39; Ru431 8.26 6.83 15.63; O432 8.90 7.87 16.92; O433 9.17 7.82 14.28; O434 8.72 5.26 16.15; O435 6.83 6.83 14.34"}, "notes_on_the_results": {"doubts": ["The single point of the reaction's top lies 0.06 eV below the run that made its structure, so the two are probably in different electronic states.", "The program warned of the electronic state or energy of the reaction's top (density in vacuum).", "The program warned of the electronic state or energy of the products on the surface (density in vacuum)."]}}], "note_on_the_rates": "The bound precursor hardly leaves at these temperatures, so its metal is taken up however slowly it then reacts.", "rates": {"celsius": [150, 250, 350], "gas_pressure_Pa": 10, "log10_collisions_with_a_site_per_second": [4.3, 4.3, 4.2], "the_whole_molecule": {"vibrations": "estimated", "entropy_of_adsorption_J_per_mol_K_at_250_C_and_1_bar": -187, "desorption": {"log10_prefactor_per_second_at_250_C": 17.8, "arrhenius_activation_energy_eV_at_250_C": {"r²SCAN+rVV10": 5.16, "rev-vdW-DF2": 3.8, "optB88-vdW": 4.25}, "log10_rate_constant_per_second": {"r²SCAN+rVV10": [-43.7, -32.0, -24.0], "rev-vdW-DF2": [-27.5, -18.8, -12.9], "optB88-vdW": [-32.9, -23.2, -16.6], "spread": [16.2, 13.2, 11.1]}}, "log10_share_of_sites_taken_if_it_did_not_react": {"r²SCAN+rVV10": [0.0, 0.0, 0.0], "rev-vdW-DF2": [0.0, 0.0, 0.0], "optB88-vdW": [0.0, 0.0, 0.0], "spread": [0.0, 0.0, 0.0]}}, "reactions": [{"equation": "RuO₄ → RuO₃* + O*, where the product has changes beyond this equation (1 O–H bond formed with the surface's H)"}, {"equation": "[C₈H₁₇O₃P]H* + RuO₄ → [C₈H₁₇O₃P]RuO₃(OH)*, where the inhibitor's group is in square brackets", "note": "By r²SCAN+rVV10 at 150 °C its product mostly falls back, so its rate rests on the assumed further step, and would be higher if that is quicker.", "vibrations": "estimated", "over_its_transition_state_from_the_bound_molecule": {"log10_prefactor_per_second_at_250_C": 13.2, "arrhenius_activation_energy_eV_at_250_C": {"r²SCAN+rVV10": 1.19, "rev-vdW-DF2": 1.12, "optB88-vdW": 1.07}, "log10_rate_constant_per_second": {"r²SCAN+rVV10": [-1.0, 1.7, 3.5], "rev-vdW-DF2": [-0.2, 2.4, 4.1], "optB88-vdW": [0.4, 2.9, 4.5], "spread": [1.4, 1.2, 1.0]}}, "log10_reverse_rate_constant_per_second": {"r²SCAN+rVV10": [2.0, 4.0, 5.3], "rev-vdW-DF2": [3.3, 5.0, 6.1], "optB88-vdW": [3.4, 5.0, 6.2], "spread": [1.4, 1.0, 0.9]}, "log10_rate_of_first_reaching_its_product_per_site_per_second": {"r²SCAN+rVV10": [-1.0, 1.7, 3.5], "rev-vdW-DF2": [-0.2, 2.4, 3.9], "optB88-vdW": [0.4, 2.9, 4.0], "spread": [1.4, 1.2, 0.5]}, "log10_rate_per_site_per_second_if_it_were_the_only_reaction": {"r²SCAN+rVV10": [-3.0, -2.3, -1.7], "rev-vdW-DF2": [-3.5, -2.6, -2.0], "optB88-vdW": [-2.9, -2.2, -1.7], "spread": [0.6, 0.4, 0.3]}}]}, "notes_on_the_results": {"doubts": ["The program warned of the electronic state or energy of the layer alone (density in vacuum)."]}}, "on_the_layer_with_one_molecule_missing": {"doubts": ["Some of these results are doubtful; see the notes after them."], "the_layer_alone": {"room_above_the_roomiest_site_Å": 2.5, "work_function_eV": 3.03, "dipole_e_Å": -0.54}, "binding": {"doubts": ["Some of these results are doubtful; see the notes after them."], "value": {"quantity": "adsorption energy of the whole precursor, which is negative where it binds", "eV": {"r²SCAN+rVV10": -5.22, "optB88-vdW": -4.45, "rev-vdW-DF2": -4.02}, "agreement": "The slab's 3 methods with dispersion agree on the sign, and span 1.20 eV, or 23% of r²SCAN+rVV10's value."}, "held_by": "bonding of its O to the face's Ti and hydrogen bonding of its O to an inhibitor's H", "shortest_distances_Å": {"its O to an inhibitor's H": 1.52, "its O to the face's Ti": 1.77}, "height_of_its_Ru_above_the_undisturbed_layer's_highest_heavy_atom_Å": -9.0, "bader_charge_of_the_bound_molecule_e": -1.7, "notes": ["optB88-vdW's values are less sure, since the program warned of the bound precursor and the layer alone (density in vacuum).", "rev-vdW-DF2's values are less sure, since the program warned of the bound precursor and the layer alone (density in vacuum)."], "notes_on_the_results": {"doubts": ["The program warned of the electronic state or energy of the bound precursor (density in vacuum)."]}}, "reactions": [{"sort": "scission of its Ru–O bond", "equation": "RuO₄ → RuO₃* + O*", "outcome": "Its products didn't keep their bonds as DFT relaxed them."}], "not_searched": ["No further reaction was searched, since in the learned potential the precursor reacts freely with the face itself."], "note_on_the_rates": "The bound precursor hardly leaves at these temperatures, so its metal is taken up however slowly it then reacts.", "rates": {"celsius": [150, 250, 350], "gas_pressure_Pa": 10, "log10_collisions_with_a_site_per_second": [4.3, 4.3, 4.2], "the_whole_molecule": {"vibrations": "estimated", "entropy_of_adsorption_J_per_mol_K_at_250_C_and_1_bar": -187, "desorption": {"log10_prefactor_per_second_at_250_C": 17.8, "arrhenius_activation_energy_eV_at_250_C": {"r²SCAN+rVV10": 5.19, "rev-vdW-DF2": 3.99, "optB88-vdW": 4.42}, "log10_rate_constant_per_second": {"r²SCAN+rVV10": [-44.0, -32.2, -24.2], "rev-vdW-DF2": [-29.7, -20.6, -14.5], "optB88-vdW": [-34.9, -24.8, -18.0], "spread": [14.3, 11.6, 9.7]}}, "log10_share_of_sites_taken_if_it_did_not_react": {"r²SCAN+rVV10": [0.0, 0.0, 0.0], "rev-vdW-DF2": [0.0, 0.0, 0.0], "optB88-vdW": [0.0, 0.0, 0.0], "spread": [0.0, 0.0, 0.0]}}}, "notes_on_the_results": {"doubts": ["The program warned of the electronic state or energy of the layer alone (density in vacuum).", "No reaction with lasting products was found, which doesn't show that there is none."]}}, "run_times": ["annealing of the layer with the learned potential PET-MAD and D3(BJ), 2 runs (400 to 430 atoms): 863 to 1,379 s each on 32 vCPUs (AMD EPYC).", "search for the precursor's poses on the layer with the learned potential PET-MAD and D3(BJ), 2 runs (405 to 435 atoms): 943 to 1,822 s each on 32 vCPUs (AMD EPYC, Intel Xeon).", "search for the precursor's reaction in the layer with the learned potential PET-MAD and D3(BJ), 3 runs (405 to 435 atoms): 4,270 to 10,684 s each on 32 vCPUs (AMD EPYC, Intel Xeon).", "r²SCAN+rVV10 relaxation of a molecule in the DFT code, with the learned potential PET-MAD choosing the steps (5 atoms): 27 s on 8 vCPUs (AMD EPYC).", "r²SCAN+rVV10 single point of a molecule in the DFT code, with a search for lower electronic states (5 atoms): 35 s on 8 vCPUs (AMD EPYC).", "r²SCAN+rVV10 relaxation, with the learned potential PET-MAD choosing the steps, 10 runs (400 to 435 atoms): 128 to 1,478 s each on 32 vCPUs (AMD EPYC, Intel Xeon).", "anneals by molecular dynamics, and relaxations with a learned potential, and not DFT, 5 runs (405 to 435 atoms): 129 to 222 s each on one shared H100.", "r²SCAN+rVV10 single point, with a search for lower electronic states, 9 runs (400 to 435 atoms): 1,041 to 7,725 s each on 32 vCPUs (AMD EPYC, Intel Xeon).", "r²SCAN+rVV10 relaxation, with the learned potential PET-MAD choosing the steps, 3 runs (405 to 435 atoms): 838 to 1,540 s each on 60 vCPUs (AMD EPYC, Intel Xeon).", "r²SCAN+rVV10 single point, with a search for lower electronic states, 4 runs (405 to 435 atoms): 853 to 1,131 s each on 60 vCPUs (AMD EPYC, Intel Xeon).", "r²SCAN+rVV10 search for a saddle in the DFT code, with the learned potential PET-MAD choosing the steps, 3 runs (435 atoms): 739 to 2,567 s each on 32 vCPUs (AMD EPYC, Intel Xeon).", "r²SCAN+rVV10 held relaxation, with the learned potential PET-MAD choosing the steps, 2 runs (435 atoms): 566 to 1,969 s each on 32 vCPUs (Intel Xeon).", "r²SCAN+rVV10 search for a saddle in the DFT code, with the learned potential PET-MAD choosing the steps (435 atoms): 1,413 s on 60 vCPUs (AMD EPYC).", "rev-vdW-DF2 single point, with a search for lower electronic states, 5 runs (400 to 435 atoms): 426 to 1,605 s each on 32 vCPUs (AMD EPYC, Intel Xeon).", "optB88-vdW single point, with a search for lower electronic states, 5 runs (400 to 435 atoms): 448 to 1,445 s each on 32 vCPUs (AMD EPYC, Intel Xeon).", "rev-vdW-DF2 single point of a molecule in the DFT code, with a search for lower electronic states (5 atoms): 14 s on 8 vCPUs (AMD EPYC).", "optB88-vdW single point of a molecule in the DFT code, with a search for lower electronic states (5 atoms): 13 s on 8 vCPUs (AMD EPYC).", "rev-vdW-DF2 single point, with a search for lower electronic states, 4 runs (405 to 435 atoms): 706 to 1,414 s each on 60 vCPUs (AMD EPYC, Intel Xeon).", "optB88-vdW single point, with a search for lower electronic states, 4 runs (405 to 435 atoms): 615 to 810 s each on 60 vCPUs (AMD EPYC, Intel Xeon)."]}